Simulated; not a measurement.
{"material": "Al₀.₇₅Ga₀.₂₅N/Al₀.₆₂₅Ga₀.₃₇₅N on AlN(0001)", "family": "junctions of wurtzite nitrides and oxides", "design": {"substrate": "AlN", "face": "0001", "first": "Al0.75Ga0.25N", "second": "Al0.625Ga0.375N"}, "junction": "Al₀.₇₅Ga₀.₂₅N/Al₀.₆₂₅Ga₀.₃₇₅N on AlN(0001)", "substrate": "AlN", "face": "0001", "method": "VASP. Each layer is strained to the substrate's lattice and relaxed in r²SCAN+rVV10. Its band edges are HSE06's, plus the shift that spin–orbit coupling gives the valence edge in r²SCAN. A superlattice of the two, relaxed in r²SCAN, lines them up. An alloy's conduction edge is the centre of its lowest unfolded valley.", "check_against_measurements": {"summary": "Against ten measured wurtzite junctions, all with GaN or ZnO as one side, changes in the barrier for holes were worse than predicting none. That comes from ScAlN on GaN, which missed a second-hand value (Jin et al., 2020, as quoted by Lonergan et al., 2026) by 0.79 eV. Our DFT code gives the same barrier within 0.01, and the cause is unchecked. Scandium was left out of these rules after that was seen. The other nine missed by 0.07 on average, where their measured barriers average only 0.11 and none is over 0.25, so they miss the bar too. Of four barriers for electrons, two came out at about half the measured value, and one at over twice it. Larger barriers are unchecked, and the gaps weren't scored.", "properties": {"barrier for electrons": {"bar": "missed, with only four measured junctions against the six needed, which were 0.18 eV off on barriers that average 0.33", "least_change_taken_as_resolved": "0.35 eV"}, "barrier for holes": {"bar": "missed, with an error in a change of 0.25 eV, or 0.09 without one junction with scandium, where predicting no change has 0.17 and the bar is half of that", "least_change_taken_as_resolved": "0.35 eV"}}, "failed": {"barrier for holes, counting one junction with scandium, which was then left out of the family": "an error in a change of 0.25 eV, against a bar of 0.09 and 0.17 for predicting no change"}}, "limits": "The atoms are at rest and the interfaces abrupt. Each layer is taken as coherent and uniform, whether or not it could be grown so. This method's gaps are mostly too small, by up to about 0.3 eV in cubic III–V compounds, 0.5 in cubic II–VI ones and 0.9 in ZnO, so it can close a narrow gap that is really open. On this polar face the layers' polarisation gives them fields. The barriers are the steps at the interfaces, without those. An alloy's small cell can split its top valence bands without any strain, which lifts its valence edge. The small cell also mixes the valleys, so the conduction edge can lie 0.3 eV above the cell's lowest level, and is then uncertain by about 0.1. The line-up is the mean over two cuts of the alloy's cell, of which the first is shown.", "definition": "A barrier is the step in energy that a carrier meets in passing from the first layer into the second, as the mean of the superlattice's two interfaces. For electrons it is the second layer's conduction edge less the first's, and for holes the first layer's valence edge less the second's.", "barriers_eV": {"HSE06": {"electrons": -0.185, "holes": -0.168}, "HSE06 with spin–orbit coupling": {"electrons": -0.185, "holes": -0.165}}, "alignment_as_calculated": "of type I, with both carriers in the second layer, though its smaller barrier is near enough to zero for the method's error to change the type", "fields_along_0001_in_the_superlattices_layers_MV_per_cm": [0.7, -0.9], "first_layer": {"material": "Al0.75Ga0.25N", "cell": "one special quasirandom structure of 32 atoms", "unstrained_a_by_Vegards_law_A": 3.122, "mean_strain_in_plane_percent": -0.64, "strain_along_growth_axis_percent": 0.47, "mean_tensile_stress_in_plane_GPa": -2.9, "mean_bond_lengths_A": {"Al–N": 1.885, "Ga–N": 1.936}, "band_gap_eV": {"HSE06": 5.045, "HSE06 with spin–orbit coupling": 5.042}, "HSE06_valleys_above_conduction_edge_eV": {"Γ": [0.0], "U": [1.04, 1.05, 1.03], "K": [1.27], "M": [1.9, 1.92, 1.9]}, "r2SCAN_splitting_of_top_two_valence_bands_by_strain_and_the_cells_low_symmetry_eV": 0.013, "structure_before_relaxing": {"cell_A": [[6.204, 0.0, 0.0], [-3.102, 5.373, 0.0], [0.0, 0.0, 10.085]], "symbols": ["Al", "N", "Al", "N", "Al", "N", "Ga", "N", "Al", "N", "Ga", "N", "Al", "N", "Al", "N", "Al", "N", "Al", "N", "Al", "N", "Ga", "N", "Al", "N", "Al", "N", "Ga", "N", "Al", "N"], "positions_A": [[-0.0, 1.791, 1.261], [-0.0, 1.791, 3.152], [1.551, 0.895, 3.782], [1.551, 0.895, 0.63], [-0.0, 1.791, 6.303], [-0.0, 1.791, 8.194], [1.551, 0.895, 8.824], [1.551, 0.895, 5.673], [-1.551, 4.477, 1.261], [-1.551, 4.477, 3.152], [-0.0, 3.582, 3.782], [-0.0, 3.582, 0.63], [-1.551, 4.477, 6.303], [-1.551, 4.477, 8.194], [-0.0, 3.582, 8.824], [-0.0, 3.582, 5.673], [3.102, 1.791, 1.261], [3.102, 1.791, 3.152], [4.653, 0.895, 3.782], [4.653, 0.895, 0.63], [3.102, 1.791, 6.303], [3.102, 1.791, 8.194], [4.653, 0.895, 8.824], [4.653, 0.895, 5.673], [1.551, 4.477, 1.261], [1.551, 4.477, 3.152], [3.102, 3.582, 3.782], [3.102, 3.582, 0.63], [1.551, 4.477, 6.303], [1.551, 4.477, 8.194], [3.102, 3.582, 8.824], [3.102, 3.582, 5.673]]}, "structure_after_relaxing": {"cell_A": [[6.204, 0.0, 0.0], [-3.102, 5.373, 0.0], [0.0, 0.0, 10.094]], "symbols": ["Al", "N", "Al", "N", "Al", "N", "Ga", "N", "Al", "N", "Ga", "N", "Al", "N", "Al", "N", "Al", "N", "Al", "N", "Al", "N", "Ga", "N", "Al", "N", "Al", "N", "Ga", "N", "Al", "N"], "positions_A": [[0.001, 1.794, 1.264], [0.003, 1.752, 3.15], [1.551, 0.893, 3.774], [1.554, 0.898, 0.689], [0.001, 1.785, 6.287], [-0.001, 1.828, 8.176], [1.553, 0.898, 8.829], [1.551, 0.891, 5.681], [-1.554, 4.474, 1.252], [-1.586, 4.497, 3.14], [-0.002, 3.583, 3.773], [-0.003, 3.579, 0.644], [-1.557, 4.478, 6.299], [-1.554, 4.439, 8.198], [-0.007, 3.58, 8.833], [-0.033, 3.565, 5.714], [3.1, 1.797, 1.276], [3.099, 1.792, 3.172], [4.653, 0.896, 3.762], [4.65, 0.9, 0.701], [3.102, 1.793, 6.272], [3.102, 1.832, 8.163], [4.65, 0.906, 8.843], [4.654, 0.93, 5.659], [1.553, 4.471, 1.249], [1.585, 4.493, 3.144], [3.104, 3.582, 3.765], [3.105, 3.576, 0.64], [1.559, 4.478, 6.307], [1.553, 4.441, 8.259], [3.108, 3.578, 8.835], [3.137, 3.566, 5.654]]}}, "second_layer": {"material": "Al0.625Ga0.375N", "cell": "one special quasirandom structure of 32 atoms", "unstrained_a_by_Vegards_law_A": 3.132, "mean_strain_in_plane_percent": -0.96, "strain_along_growth_axis_percent": 0.65, "mean_tensile_stress_in_plane_GPa": -4.4, "mean_bond_lengths_A": {"Al–N": 1.884, "Ga–N": 1.933}, "band_gap_eV": {"HSE06": 4.692, "HSE06 with spin–orbit coupling": 4.692}, "HSE06_valleys_above_conduction_edge_eV": {"Γ": [0.0], "U": [1.19, 1.21, 1.19], "K": [1.5], "M": [2.11, 2.19, 2.11]}, "r2SCAN_splitting_of_top_two_valence_bands_by_strain_and_the_cells_low_symmetry_eV": 0.086, "structure_before_relaxing": {"cell_A": [[6.204, 0.0, 0.0], [-3.102, 5.373, 0.0], [0.0, 0.0, 10.156]], "symbols": ["Al", "N", "Al", "N", "Al", "N", "Ga", "N", "Al", "N", "Ga", "N", "Ga", "N", "Al", "N", "Al", "N", "Al", "N", "Al", "N", "Ga", "N", "Al", "N", "Ga", "N", "Ga", "N", "Al", "N"], "positions_A": [[-0.0, 1.791, 1.27], [-0.0, 1.791, 3.174], [1.551, 0.895, 3.809], [1.551, 0.895, 0.635], [-0.0, 1.791, 6.348], [-0.0, 1.791, 8.252], [1.551, 0.895, 8.887], [1.551, 0.895, 5.713], [-1.551, 4.477, 1.27], [-1.551, 4.477, 3.174], [-0.0, 3.582, 3.809], [-0.0, 3.582, 0.635], [-1.551, 4.477, 6.348], [-1.551, 4.477, 8.252], [-0.0, 3.582, 8.887], [-0.0, 3.582, 5.713], [3.102, 1.791, 1.27], [3.102, 1.791, 3.174], [4.653, 0.895, 3.809], [4.653, 0.895, 0.635], [3.102, 1.791, 6.348], [3.102, 1.791, 8.252], [4.653, 0.895, 8.887], [4.653, 0.895, 5.713], [1.551, 4.477, 1.27], [1.551, 4.477, 3.174], [3.102, 3.582, 3.809], [3.102, 3.582, 0.635], [1.551, 4.477, 6.348], [1.551, 4.477, 8.252], [3.102, 3.582, 8.887], [3.102, 3.582, 5.713]]}, "structure_after_relaxing": {"cell_A": [[6.204, 0.0, 0.0], [-3.102, 5.373, 0.0], [0.0, 0.0, 10.164]], "symbols": ["Al", "N", "Al", "N", "Al", "N", "Ga", "N", "Al", "N", "Ga", "N", "Ga", "N", "Al", "N", "Al", "N", "Al", "N", "Al", "N", "Ga", "N", "Al", "N", "Ga", "N", "Ga", "N", "Al", "N"], "positions_A": [[0.0, 1.791, 1.277], [0.0, 1.751, 3.165], [1.551, 0.898, 3.792], [1.551, 0.901, 0.69], [-0.0, 1.784, 6.332], [-0.0, 1.829, 8.224], [1.551, 0.906, 8.906], [1.551, 0.931, 5.697], [-1.551, 4.474, 1.25], [-1.551, 4.517, 3.137], [-0.0, 3.582, 3.792], [0.0, 3.573, 0.646], [-1.551, 4.483, 6.366], [-1.551, 4.441, 8.319], [0.0, 3.573, 8.91], [0.0, 3.547, 5.73], [3.102, 1.791, 1.277], [3.102, 1.751, 3.165], [4.653, 0.898, 3.792], [4.653, 0.901, 0.69], [3.102, 1.784, 6.332], [3.102, 1.829, 8.224], [4.653, 0.906, 8.906], [4.653, 0.931, 5.697], [1.551, 4.474, 1.25], [1.551, 4.517, 3.137], [3.102, 3.582, 3.792], [3.102, 3.573, 0.646], [1.551, 4.483, 6.366], [1.551, 4.441, 8.319], [3.102, 3.573, 8.91], [3.102, 3.547, 5.73]]}}, "superlattice_before_relaxing": {"cell_A": [[6.204, 0.0, 0.0], [-3.102, 5.373, 0.0], [0.0, 0.0, 30.387]], "symbols": ["Al", "N", "Al", "N", "Al", "N", "Ga", "N", "Al", "N", "Ga", "N", "Al", "N", "Al", "N", "Al", "N", "Al", "N", "Al", "N", "Ga", "N", "Al", "N", "Al", "N", "Ga", "N", "Al", "N", "Al", "N", "Al", "N", "Al", "N", "Ga", "N", "Al", "N", "Al", "N", "Al", "N", "Al", "N", "Al", "N", "Al", "N", "Al", "N", "Ga", "N", "Al", "N", "Ga", "N", "Ga", "N", "Al", "N", "Al", "N", "Al", "N", "Al", "N", "Ga", "N", "Al", "N", "Ga", "N", "Ga", "N", "Al", "N", "Al", "N", "Al", "N", "Al", "N", "Ga", "N", "Al", "N", "Al", "N", "Al", "N", "Ga", "N"], "positions_A": [[0.001, 1.794, 1.264], [0.003, 1.752, 3.15], [1.551, 0.893, 3.774], [1.554, 0.898, 0.689], [0.001, 1.785, 6.287], [-0.001, 1.828, 8.176], [1.553, 0.898, 8.829], [1.551, 0.891, 5.681], [-1.554, 4.474, 1.252], [-1.586, 4.497, 3.14], [-0.002, 3.583, 3.773], [-0.003, 3.579, 0.644], [-1.557, 4.478, 6.299], [-1.554, 4.439, 8.198], [-0.007, 3.58, 8.833], [-0.033, 3.565, 5.714], [3.1, 1.797, 1.276], [3.099, 1.792, 3.172], [4.653, 0.896, 3.762], [4.65, 0.9, 0.701], [3.102, 1.793, 6.272], [3.102, 1.832, 8.163], [4.65, 0.906, 8.843], [4.654, 0.93, 5.659], [1.553, 4.471, 1.249], [1.585, 4.493, 3.144], [3.104, 3.582, 3.765], [3.105, 3.576, 0.64], [1.559, 4.478, 6.307], [1.553, 4.441, 8.259], [3.108, 3.578, 8.835], [3.137, 3.566, 5.654], [0.001, 1.794, 11.358], [0.003, 1.752, 13.244], [1.551, 0.893, 13.867], [1.554, 0.898, 10.783], [-1.554, 4.474, 11.345], [-1.586, 4.497, 13.233], [-0.002, 3.583, 13.866], [-0.003, 3.579, 10.738], [3.1, 1.797, 11.369], [3.099, 1.792, 13.266], [4.653, 0.896, 13.856], [4.65, 0.9, 10.794], [1.553, 4.471, 11.342], [1.585, 4.493, 13.237], [3.104, 3.582, 13.859], [3.105, 3.576, 10.734], [0.0, 1.791, 16.417], [0.0, 1.751, 18.306], [1.551, 0.898, 18.933], [1.551, 0.901, 15.831], [0.0, 1.784, 21.472], [0.0, 1.829, 23.364], [1.551, 0.906, 24.046], [1.551, 0.931, 20.837], [-1.551, 4.474, 16.39], [-1.551, 4.517, 18.278], [-0.0, 3.582, 18.932], [0.0, 3.573, 15.786], [-1.551, 4.483, 21.506], [-1.551, 4.441, 23.459], [0.0, 3.573, 24.05], [0.0, 3.547, 20.87], [3.102, 1.791, 16.417], [3.102, 1.751, 18.306], [4.653, 0.898, 18.933], [4.653, 0.901, 15.831], [3.102, 1.784, 21.472], [3.102, 1.829, 23.364], [4.653, 0.906, 24.046], [4.653, 0.931, 20.837], [1.551, 4.474, 16.39], [1.551, 4.517, 18.278], [3.102, 3.582, 18.932], [3.102, 3.573, 15.786], [1.551, 4.483, 21.506], [1.551, 4.441, 23.459], [3.102, 3.573, 24.05], [3.102, 3.547, 20.87], [0.0, 1.791, 26.581], [0.0, 1.751, 28.47], [1.551, 0.898, 29.097], [1.551, 0.901, 25.995], [-1.551, 4.474, 26.554], [-1.551, 4.517, 28.442], [-0.0, 3.582, 29.096], [0.0, 3.573, 25.95], [3.102, 1.791, 26.581], [3.102, 1.751, 28.47], [4.653, 0.898, 29.097], [4.653, 0.901, 25.995], [1.551, 4.474, 26.554], [1.551, 4.517, 28.442], [3.102, 3.582, 29.096], [3.102, 3.573, 25.95]]}, "superlattice_after_relaxing": {"cell_A": [[6.204, 0.0, 0.0], [-3.102, 5.373, 0.0], [0.0, 0.0, 30.387]], "symbols": ["Al", "N", "Al", "N", "Al", "N", "Ga", "N", "Al", "N", "Ga", "N", "Al", "N", "Al", "N", "Al", "N", "Al", "N", "Al", "N", "Ga", "N", "Al", "N", "Al", "N", "Ga", "N", "Al", "N", "Al", "N", "Al", "N", "Al", "N", "Ga", "N", "Al", "N", "Al", "N", "Al", "N", "Al", "N", "Al", "N", "Al", "N", "Al", "N", "Ga", "N", "Al", "N", "Ga", "N", "Ga", "N", "Al", "N", "Al", "N", "Al", "N", "Al", "N", "Ga", "N", "Al", "N", "Ga", "N", "Ga", "N", "Al", "N", "Al", "N", "Al", "N", "Al", "N", "Ga", "N", "Al", "N", "Al", "N", "Al", "N", "Ga", "N"], "positions_A": [[0.001, 1.778, 1.239], [0.002, 1.745, 3.134], [1.552, 0.895, 3.772], [1.553, 0.894, 0.619], [0.001, 1.786, 6.289], [-0.0, 1.829, 8.18], [1.553, 0.897, 8.836], [1.55, 0.893, 5.68], [-1.554, 4.487, 1.253], [-1.585, 4.503, 3.138], [-0.003, 3.579, 3.763], [0.001, 3.582, 0.691], [-1.558, 4.477, 6.296], [-1.554, 4.439, 8.2], [-0.008, 3.58, 8.84], [-0.034, 3.564, 5.709], [3.101, 1.781, 1.248], [3.1, 1.785, 3.154], [4.653, 0.898, 3.763], [4.651, 0.893, 0.622], [3.101, 1.794, 6.274], [3.101, 1.833, 8.167], [4.65, 0.905, 8.847], [4.654, 0.933, 5.66], [1.554, 4.485, 1.257], [1.585, 4.5, 3.146], [3.105, 3.579, 3.753], [3.102, 3.58, 0.682], [1.558, 4.477, 6.305], [1.552, 4.44, 8.261], [3.108, 3.578, 8.842], [3.137, 3.564, 5.647], [0.0, 1.795, 11.37], [0.0, 1.754, 13.257], [1.551, 0.896, 13.874], [1.553, 0.898, 10.795], [-1.554, 4.473, 11.36], [-1.586, 4.494, 13.253], [0.0, 3.582, 13.894], [-0.004, 3.58, 10.747], [3.101, 1.798, 11.38], [3.101, 1.794, 13.278], [4.652, 0.895, 13.871], [4.65, 0.9, 10.801], [1.553, 4.472, 11.353], [1.585, 4.493, 13.249], [3.101, 3.581, 13.883], [3.105, 3.577, 10.742], [-0.0, 1.777, 16.394], [-0.0, 1.746, 18.291], [1.552, 0.901, 18.925], [1.55, 0.896, 15.77], [0.0, 1.786, 21.467], [0.0, 1.83, 23.365], [1.551, 0.906, 24.048], [1.552, 0.934, 20.834], [-1.557, 4.486, 16.39], [-1.554, 4.523, 18.277], [-0.0, 3.581, 18.914], [-0.0, 3.58, 15.844], [-1.55, 4.483, 21.5], [-1.551, 4.441, 23.46], [0.0, 3.573, 24.051], [0.0, 3.547, 20.862], [3.102, 1.785, 16.382], [3.102, 1.749, 18.284], [4.652, 0.901, 18.926], [4.653, 0.896, 15.768], [3.102, 1.786, 21.47], [3.102, 1.829, 23.366], [4.654, 0.906, 24.047], [4.652, 0.934, 20.834], [1.557, 4.486, 16.39], [1.554, 4.523, 18.277], [3.102, 3.579, 18.921], [3.102, 3.581, 15.783], [1.551, 4.483, 21.499], [1.551, 4.441, 23.46], [3.102, 3.573, 24.051], [3.102, 3.546, 20.866], [0.0, 1.793, 26.589], [-0.0, 1.753, 28.486], [1.552, 0.895, 29.103], [1.551, 0.901, 26.004], [-1.551, 4.472, 26.56], [-1.55, 4.513, 28.452], [0.0, 3.583, 29.12], [0.0, 3.573, 25.956], [3.102, 1.792, 26.587], [3.103, 1.752, 28.482], [4.652, 0.895, 29.105], [4.654, 0.901, 26.003], [1.551, 4.472, 26.56], [1.551, 4.514, 28.452], [3.102, 3.581, 29.115], [3.102, 3.573, 25.956]]}, "run_times": ["r²SCAN+rVV10 relaxation of a strained layer in VASP, 2 runs (32 atoms): 875 to 926 s each on 16 vCPUs (AMD EPYC, Intel Xeon).", "r²SCAN and HSE06 levels of a strained layer in VASP, 2 runs (32 atoms): 957 to 1,803 s each on 16 vCPUs (AMD EPYC, Intel Xeon).", "r²SCAN levels of a strained layer, without and with spin–orbit coupling, in VASP, 2 runs (32 atoms): 460 to 700 s each on 16 vCPUs (AMD EPYC, Intel Xeon).", "r²SCAN relaxation of the superlattice in VASP, 2 runs (96 atoms): 770 to 892 s each on 60 vCPUs (AMD EPYC)."]}